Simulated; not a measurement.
{"formula": "Sr2AgGa4Ge3", "space_group": "P-4m2", "property": "electric field gradients and quadrupole couplings", "method": {"name": "r²SCAN", "program": "dft", "known_error": "In our tests on 74 crystals, 83 quadrupole couplings of various elements lay typically 10% from the measured ones, and within 25% four times in five, though small ones can be far off."}, "notes": ["The gradients are for atoms at rest. Vzz is the tensor's principal value of largest size. A coupling is the size of eQVzz/h, for the isotope's tabulated quadrupole moment Q (Stone, IAEA, INDC(NDS)-0833, 2021). A site's number counts its element's sites in the structure's order."], "caution": "Some of these results are doubtful; see the notes after them.", "structure": {"cell": {"a": 4.593, "c": 10.291}, "sites": [["Sr", "2g", 0, 0.5, 0.2482], ["Ag", "1a", 0, 0, 0], ["Ga", "1c", 0.5, 0.5, 0.5], ["Ga", "1d", 0, 0, 0.5], ["Ga", "2g", 0, 0.5, 0.8712], ["Ge", "1b", 0.5, 0.5, 0], ["Ge", "2g", 0, 0.5, 0.6239]], "relaxed_in": "r²SCAN", "starting_structure": "a calculated one from the Alexandria database"}, "values": {"sites": {"Sr": {"Vzz_1e21_V_per_m2": -1.28, "asymmetry": 0.85, "isotope": "87Sr", "quadrupole_coupling_size_MHz": 9.43, "highest_NQR_line_MHz": 1.48}, "Ag": {"Vzz_1e21_V_per_m2": -6.55, "asymmetry": 0.0}, "Ga1": {"Vzz_1e21_V_per_m2": -4.06, "asymmetry": 0.0, "Vzz_axis": "along c", "isotope": "69Ga", "quadrupole_coupling_size_MHz": 16.8, "highest_NQR_line_MHz": 8.4}, "Ga2": {"Vzz_1e21_V_per_m2": -4.19, "asymmetry": 0.0, "Vzz_axis": "along c", "isotope": "69Ga", "quadrupole_coupling_size_MHz": 17.3, "highest_NQR_line_MHz": 8.67}, "Ga3": {"Vzz_1e21_V_per_m2": -4.57, "asymmetry": 0.73, "Vzz_axis": "at right angles to c", "isotope": "69Ga", "quadrupole_coupling_size_MHz": 18.9, "highest_NQR_line_MHz": 10.2}, "Ge1": {"Vzz_1e21_V_per_m2": -11.3, "asymmetry": 0.0, "isotope": "73Ge", "quadrupole_coupling_size_MHz": 53.3, "highest_NQR_line_MHz": 8.89}, "Ge2": {"Vzz_1e21_V_per_m2": -1.86, "asymmetry": 0.04, "isotope": "73Ge", "quadrupole_coupling_size_MHz": 8.8, "highest_NQR_line_MHz": 1.47}}}, "ground_state": {"method": "r²SCAN", "program": "dft", "energy_above_hull_meV_per_atom": 71, "magnetic_order": "none"}, "notes_on_the_results": {"notes": ["By Löwdin's projections, Ga1's p orbital along the axis of Vzz holds 0.74 electrons, and the two across it 0.59 each on average; Ga2's p orbital along the axis of Vzz holds 0.72 electrons, and the two across it 0.59 each on average; Ga3's p orbital along the axis of Vzz holds 0.93 electrons, and the two across it 0.68 each on average. These counts move charge from anions to cations, so they compare only between sites with like neighbours, and to about 0.03 electron. In our tests such counts followed large changes of a gradient, but not always those of about 10%.", "At Sr, Ag, Ge1 and Ge2, a coarser mesh of k-points may change the gradient by up to a quarter, or by 0.04 × 10²¹ V/m² where it is small.", "Where the asymmetry is near 1, Vzz's sign and axis say little."]}, "run_times": {"this_property": ["r²SCAN single point with electric field gradients, 2 runs (10 atoms): 25 s (1,800 k-points) and 25 s (968 k-points) on 16 vCPUs.", "r²SCAN single point (10 atoms, 432 k-points): 28 s on 4 vCPUs (AMD EPYC).", "Together these used 15 vCPU-minutes."]}}